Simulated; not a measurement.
{"formula": "SmCo(SeO3)2Cl", "space_group": "P-1", "property": "magnetic ordering temperature, exchange couplings and magnons", "method": {"name": "r²SCAN+U (U = 2.3 eV on Co) fit to collinear orders' energies, with a classical Monte Carlo", "program": "Our DFT code and UppASD 6.0.2", "known_error": "On oxides and fluorides with a U it was mostly too low, and came within a quarter of the measured ordering temperature for 7 of 9 in our first test but only 1 of 11 in a second, where it gave 0.1 to 2 times the measured one, and it was far too high for a ferromagnetic iodide."}, "notes": ["The couplings are from the energies of collinear orders, with the relaxed crystal held. 14 runs were made, in cells of up to 88 atoms. The k-meshes have 8 to 18 points.", "The Curie–Weiss temperature is much rougher than an ordering temperature, and can have the wrong sign where couplings compete.", "A coupling's neighbours are the number of such pairs that an atom of its first site has, on average.", "With the same couplings, quantum spins S would have mean-field and Curie–Weiss temperatures (S + 1)/S times as large as these classical ones.", "With a U the couplings and magnons may still be too strong. Classical spins order too low, which can hide that in the temperature.", "An element's sites are numbered as they come in the structure.", "The remaining notes are on the crystal's structure and ground state.", "Sm is calculated as trivalent, with its 4f electrons held in the core, so their moment and levels are left out. Its PAW file is pslibrary's, regenerated with an added f projector that was set by agreement with VASP.", "Sm's empty 4f level may really lie below the conduction band, and narrow the gap.", "In our tests on oxides, the gap in r²SCAN with a U missed measured ones by 0.5 eV on average, and was about as often too wide as too narrow.", "r²SCAN+U can choose the wrong magnetic order, or give one to a crystal that really has none."], "caution": "Some of these results are doubtful; see the notes after them.", "values": {"curie_temperature_without_4f_moments_K": 3.9, "mean_field_temperature_without_4f_moments_K": 24, "curie_weiss_temperature_without_4f_moments_K": -17, "model_keeps_the_order": true, "magnon_bandwidth_meV": 4.0, "mean_spins_with_what_they_induce_μB": {"Co1": 3.0, "Co2": 3.0}, "chief_couplings": [{"pair": "Co2–Co2", "distance_Å": 3.57, "neighbours": 1, "spins": "parallel", "J_meV": 0.69}, {"pair": "Co1–Co1", "distance_Å": 3.7, "neighbours": 1, "spins": "parallel", "J_meV": 1.14}, {"pair": "Co1–Co2", "distance_Å": 3.89, "neighbours": 1, "spins": "opposed", "J_meV": -4.93}, {"pair": "Co1–Co2", "distance_Å": 5.34, "neighbours": 1, "spins": "opposed", "J_meV": -0.39}, {"pair": "Co1–Co2", "distance_Å": 6.85, "neighbours": 1, "spins": "opposed", "J_meV": -0.01}, {"pair": "Co1–Co2", "distance_Å": 7.11, "neighbours": 1, "spins": "opposed", "J_meV": -0.01}]}, "structure": {"cell": {"a": 7.15, "b": 8.906, "c": 11.967, "alpha": 97.44, "beta": 105.58, "gamma": 107.89}, "sites": [["Sm", "2i", 0.1675, 0.3812, 0.4343], ["Sm", "2i", 0.1822, 0.9026, 0.9363], ["Co", "2i", 0.0787, 0.6146, 0.1557], ["Co", "2i", 0.0964, 0.1016, 0.654], ["Se", "2i", 0.2456, 0.0152, 0.2513], ["Se", "2i", 0.2679, 0.6037, 0.7413], ["Se", "2i", 0.463, 0.7336, 0.4101], ["Se", "2i", 0.4814, 0.2556, 0.9241], ["Cl", "2i", 0.1342, 0.3751, 0.0508], ["Cl", "2i", 0.1613, 0.8888, 0.5331], ["O", "2i", 0.0974, 0.4952, 0.6029], ["O", "2i", 0.1044, 0.8284, 0.2638], ["O", "2i", 0.1132, 0.0153, 0.109], ["O", "2i", 0.1317, 0.1145, 0.3271], ["O", "2i", 0.1244, 0.7252, 0.7579], ["O", "2i", 0.2111, 0.4855, 0.8346], ["O", "2i", 0.2697, 0.5709, 0.3061], ["O", "2i", 0.2806, 0.099, 0.8185], ["O", "2i", 0.31, 0.7759, 0.1053], ["O", "2i", 0.3148, 0.2827, 0.613], ["O", "2i", 0.4717, 0.6421, 0.527], ["O", "2i", 0.4866, 0.1527, 0.0362]], "relaxed_in": "r²SCAN+U (U = 2.3 eV on Co)", "starting_structure": "a measured one from the Crystallography Open Database"}, "ground_state": {"method": "r²SCAN+U", "program": "our DFT code", "energy_above_hull_meV_per_atom": 0, "magnetic_order_without_4f_moments": "ferrimagnetic"}, "notes_on_the_results": {"notes": ["They are fitted to E = −Σ J e·e over pairs of unit vectors, so a positive J favours parallel spins. There are 7 couplings, out to 7.1 Å, which take in those of longer bonds. Of the couplings, 1 is too small to tell from none, and taken as none. The fit misses the energies by 0.00 meV per spin, where those energies span 6.2 meV per spin. The 4f spins of Sm are left out, since those electrons are held in the core. So these results are for the other spins alone. In the real crystal the 4f spins couple to those, which can change the order, its temperature and its magnons, most where the other spins' own couplings are weak.", "All of one atom's couplings add up to: Co1 +6.48, Co2 +6.03 meV. In such a sum each counts as positive where it favours this order. In the model, parallel spins lie 5.3 meV per spin above this order, with the structure held.", "In the model this order is stable against every small turn, so no spiral, canting or other order lies lower.", "In one direction its order has next to no stiffness, since its layers or chains are hardly coupled or since couplings cancel, and a lone layer or chain of such spins never quite orders. So the Monte Carlo's figure is only an estimate: the temperature at which the order spreads across the finite sample that was simulated, or across one of its layers. Whether and where the real crystal orders would depend on its anisotropy and on quantum fluctuations, which are left out.", "The magnons are from linear spin-wave theory without anisotropy, and long waves travel at 1.5 km/s in the fastest direction. The long waves' speed in the slowest direction couldn't be settled.", "The remaining notes are on the crystal's structure and ground state.", "Its opposed Co moments are equal, as in an antiferromagnet, and it counts as ferrimagnetic only because no symmetry relates their sites."]}, "run_times": {"this_property": ["Our DFT code, r²SCAN+U single point, 14 runs (spin-polarised): from 27 s (44 atoms, 18 k-points) to 2.1 min (88 atoms, 8 k-points) on 16 vCPUs (AMD EPYC), summing to 16 min.", "UppASD, classical Heisenberg Monte Carlo temperature scan with the model's ground state and spin waves (4 spins and 10 couplings per cell, supercells of some thousands of spins): 22 s on 16 vCPUs (Intel Xeon).", "Together these used 4.4 vCPU-hours."]}}